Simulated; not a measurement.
{"formula": "KInSe2", "space_group": "C2/c", "property": "relaxed structure and ground state", "method": {"name": "PBE0", "program": "dft", "in_general": "The crystal is relaxed with density functional theory in a plane-wave PAW code, using PBE0, a hybrid functional with a quarter of exact exchange, with spin. DFT starts from a learned potential's guess (PET-MAD or PET-OMat) where that lies near the starting structure, and from the starting structure too where the guess goes far. A few collinear magnetic orders are tried wherever a moment survives, and the relaxation keeps the starting symmetry unless such an order lowers it. All this is at 0 K, for perfectly ordered crystals, without zero-point energy, spin–orbit coupling, a Hubbard U or long-range dispersion forces. Here r²SCAN relaxes each crystal first and searches its magnetic orders. PBE0 then relaxes it again on a coarser k-mesh, and its energy is corrected to the usual mesh by the change that r²SCAN shows between the two. In HSE06, where we tested it, that leaves an error of about 2 meV per atom in an insulator, and up to 20 in a metal. Where both functionals give a crystal no moments and a gap of over 0.15 eV, and r²SCAN shows that the coarser mesh displaces its structure, that is corrected in the same way.", "caveats": ["PBE0 is meant for wide gaps. In our tests, those that it put under 5 eV were 0.5 eV too wide on average, though ZnO's and AgCl's were a little too narrow."]}, "values": {"volume_Å3_per_atom": 32.54, "density_g_per_cm3": 3.98, "formation_energy_eV_per_atom": -1.063, "band_gap_eV": 3.16, "least_direct_gap_eV": 3.16, "magnetic_order": "none"}, "structure": {"cell": {"a": 11.566, "b": 11.576, "c": 15.781, "beta": 99.68}, "sites": [["K", "8f", 0.0202, 0.1727, 0.3867], ["K", "8f", 0.229, 0.4224, 0.1198], ["In", "8f", 0.1, 0.1917, 0.654], ["In", "8f", 0.1473, 0.4396, 0.8406], ["Se", "4e", 0, 0.4218, 0.25], ["Se", "4e", 0, 0.9446, 0.25], ["Se", "8f", 0.061, 0.3053, 0.9448], ["Se", "8f", 0.1952, 0.0539, 0.5562], ["Se", "8f", 0.2402, 0.1802, 0.2589]], "relaxed_in": "PBE0", "starting_structure": "a measured one from the Crystallography Open Database", "before_relaxation": {"space_group": "C2/c", "cell": {"a": 11.414, "b": 11.41, "c": 15.586, "beta": 100.6}, "sites": [["K", "8f", 0.0329, 0.1867, 0.3866], ["K", "8f", 0.2174, 0.4385, 0.1175], ["In", "8f", 0.1005, 0.1884, 0.656], ["In", "8f", 0.1477, 0.4368, 0.8438], ["Se", "4e", 0, 0.425, 0.25], ["Se", "4e", 0, 0.9499, 0.25], ["Se", "8f", 0.0493, 0.3126, 0.9466], ["Se", "8f", 0.2007, 0.0619, 0.5547], ["Se", "8f", 0.2372, 0.1881, 0.2497]]}}, "measured": ["Measured at an unlisted temperature: a = 11.414 Å, b = 11.410 Å, c = 15.586 Å and β = 100.60° (Hua Hsueh Hsueh Pao 58, 1005, 2000; COD 1526917). The relaxed volume is 4.4% larger. In the measured cell, the relaxed fractional coordinates put every atom within 0.23 Å of its measured place."], "notes_on_the_results": {"notes": ["Relaxed KInSe₂: space group C2/c, 32 atoms in the primitive cell, 32.54 Å³ per atom, 3.98 g/cm³", "Neighbours: K1 has 7 Se at 3.34 to 3.83 Å [1 more Se at 4.55 Å]. K2 has 7 Se at 3.38 to 3.84 Å [1 more Se at 4.59 Å]. In1 and In2 have 4 Se at 2.58 to 2.60 Å [InSe₄ tetrahedron, angles 102 to 116°]. Se1, Se2 and Se5 have 2 In at 2.58 to 2.60 Å (103 to 105° apart) and 4 K at 3.39 to 3.61 Å. Se3 and Se4 have 2 In at 2.58 to 2.59 Å (104 to 105° apart) and 3 K (2 at 3.34 to 3.41 and 1 at 3.83 to 3.84 Å).", "Formation energy: −1.063 eV per atom, from bcc K (space group Im-3m), tetragonal In (space group I4/mmm) and trigonal Se (space group P3_121).", "Magnetism: no moments.", "r²SCAN had relaxed the crystal to 32.16 Å³ per atom.", "Band gap (PBE0): 3.16 eV, direct, at Γ. On this structure r²SCAN's gap is 2.07 eV, and direct. PBE0 is meant for wide gaps. In our tests, those that it put under 5 eV were 0.5 eV too wide on average, though ZnO's and AgCl's were a little too narrow."]}, "run_times": {"this_calculation": ["The learned potential PET-MAD, first guess at the structure, which DFT may not use (32 atoms): 15 s on 4 vCPUs (AMD EPYC).", "r²SCAN single point, 3 runs (32 atoms): from 16 s (48 k-points) to 33 s (12 k-points, spin-polarised) on 16 vCPUs, summing to 75 s.", "r²SCAN single point (32 atoms, 9 k-points): 16 s on 4 vCPUs (AMD EPYC).", "r²SCAN relaxation (32 atoms, 12 k-points, 8 steps): 19 s on 16 vCPUs (AMD EPYC).", "PBE0 relaxation (32 atoms, 9 k-points, 6 steps): 2.2 min on 32 vCPUs (AMD EPYC).", "r²SCAN single point with band energies, 2 runs (32 atoms, 12 k-points): 12 s (bands at 6 k-points) and 32 s (bands at 36 k-points) on 16 vCPUs (AMD EPYC).", "PBE0 single point (32 atoms, 9 k-points): 29 s on 32 vCPUs (AMD EPYC).", "Together these used 2.1 vCPU-hours."]}}